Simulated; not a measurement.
{"material": "amorphous Al₂Zn₂O₅ on monolayer MoS₂", "family": "amorphous insulators on monolayer channels", "design": {"channel": "MoS2", "host": "Zn", "guest": "Al", "share": 0.5, "nitrogen": 0}, "what": "one periodic stack of amorphous Al₂Zn₂O₅ and monolayer MoS₂, with two interfaces", "formula": "Al32Mo12Zn32H8O84S24", "method": "A stack is periodic, with one perfect trigonal prismatic sheet of 12 formula units between the two faces of a film of the insulator. The film was melted and quenched alone by the learned potential PET-MAD, with every mass set to 25 u, and four hydrogens on each face, which extra anions balance (two H₂O in an oxide). Restraints kept it within 21 Å, the anions apart, and each hydrogen on an anion near its face. That potential, with D3's dispersion, laid the sheet on the film and set the stack's height. Then r²SCAN+rVV10 relaxed its atoms for up to about eight steps at Γ, and r²SCAN at one other k-point lined up the sheet and the film's middle by the potentials at their atoms. The insulator's edges are medians over 6 cells of the glass alone, which PET-MAD quenched and r²SCAN relaxed. They are from PBE0 with 1/ε∞ of exact exchange, in one snapshot of PET-MAD's zero-point and 300 K vibrations. The sheet is cut from the 2H crystal, as r²SCAN+rVV10 relaxes that. Its edges are the free sheet's in HSE06, each moved as spin–orbit coupling moves r²SCAN's. The code is our DFT code, but for the crystal, the spin–orbit shifts and the glass's ε∞, which are VASP's.", "check_against_measurements": {"summary": "This method failed its check, against 20 barriers for holes by photoemission on MoS₂ and WS₂ of one or more layers. A change of insulator was 1.31 eV off (root mean square), where 0.5 was allowed and predicting no change gives 1.28. The values were 1.0 eV off, and the worst, one each of TiO₂ and ZnO, 2.5 eV. Three changes of channel on silica were 0.95 eV off, against 0.57. Six conduction edges by internal photoemission were from 0.4 eV too low to 1.4 eV too high. These figures are from before hydrogen was tethered to the anions in the melt. The channel's gap, which the barrier for electrons subtracts, is unchecked, as are the density, the permittivity and the bonds.", "properties": {}}, "caveats": ["The barriers rest on the dipoles of the film's faces, which the potential and the assumed amount of hydrogen set, and the standard errors leave that out. The potential feels no long-range field, and nothing keeps a film unpolarised. So a stack's barriers are for the film's middle, between faces whose own can differ by 2 eV. An insulator that is grown on a sheet may meet it quite differently, and its screening of the sheet's gap isn't included.", "A stack has a gap if r²SCAN gives it over 0.3 eV at its one k-point. The others are averaged in, and the mean is unsound if they are the majority.", "By our own rule, a cell is partly crystallised if its cations' strongest Bragg peak is over half a perfect crystal's. Glassy ones have 0.15 to 0.4 of it, and some lie between.", "The hybrid's gaps of these glasses can miss those of real films by about 2 eV either way. Silica's is 9.9 eV against a measured 8.9 (Afanas'ev and Stesmans, 2000).", "The quick quench leaves defects in some films, such as molecules of water, or silicon with under four anions."], "against_photoemission": "This very pair wasn't compared. In the check's Al₂O₃ on monolayer MoS₂, the insulator's conduction edge over the channel's valence edge is 0.31 eV above one group's measured value, and the barrier for holes is 0.61 eV below one group's measured value. In the check's Al₂O₃ on multilayer MoS₂, the barrier for holes is within 0.1 eV of the median of 2 series of measurements (whose values span 0.0 eV). In the check's Al₀.₅₇Hf₀.₄₃O₁.₇₂ on multilayer MoS₂, the barrier for holes is 0.18 eV below one group's measured value. In the check's Al₀.₇₁Hf₀.₂₉O₁.₆₅ on multilayer MoS₂, the barrier for holes is 0.25 eV below one group's measured value. In the check's ZnO on multilayer MoS₂, the barrier for holes is 2.50 eV below one group's measured value. This design may miss by another amount.", "this_stack": {"electron_barrier_ev": 1.32, "hole_barrier_ev": 1.89, "r2scan_gap_at_one_k_point_ev": 1.958}, "mean_of_all_stacks": {"electron_barrier_ev": 1.487, "hole_barrier_ev": 1.724, "percent_with_a_gap": 100.0}, "partly_crystallised": false, "strongest_bragg_peak_of_the_cations": 0.2, "closest_pair_across_without_hydrogen": {"atoms": "S–O", "angstrom": 2.86}, "hydrogens_on_no_anion": 0, "oxygens_with_two_or_more_hydrogens": 0, "quench_ps": 15.3, "structure_from_learned_potential": {"lattice_angstrom": [[11.0, 0.0, 0.0], [-5.5, 9.526, 0.0], [0.0, 0.0, 25.76]], "sites_fractional": [["Mo", 0.1549, 0.6788, 0.0576], ["S", 0.8238, 0.3478, 0.9977], ["S", 0.8232, 0.3482, 0.1184], ["Mo", 0.323, 0.0153, 0.0574], ["S", 0.9895, 0.68, 0.9968], ["S", 0.9894, 0.682, 0.1174], ["Mo", 0.1566, 0.1821, 0.0562], ["S", 0.8224, 0.8474, 0.9966], ["S", 0.823, 0.8477, 0.1175], ["Mo", 0.3226, 0.5142, 0.0571], ["S", 0.9889, 0.1816, 0.9968], ["S", 0.9903, 0.18, 0.1172], ["Mo", 0.4918, 0.848, 0.0572], ["S", 0.1542, 0.5123, 0.9975], ["S", 0.1565, 0.5138, 0.1182], ["Mo", 0.4902, 0.3483, 0.0573], ["S", 0.1568, 0.0142, 0.9964], ["S", 0.1552, 0.017, 0.1164], ["Mo", 0.6569, 0.6808, 0.0573], ["S", 0.3245, 0.349, 0.9963], ["S", 0.3226, 0.3482, 0.1168], ["Mo", 0.8231, 0.0139, 0.0572], ["S", 0.4905, 0.6819, 0.9971], ["S", 0.4902, 0.6808, 0.1177], ["Mo", 0.6573, 0.1811, 0.0578], ["S", 0.3219, 0.8465, 0.9982], ["S", 0.3246, 0.8471, 0.1166], ["Mo", 0.8227, 0.5138, 0.0576], ["S", 0.4907, 0.1812, 0.9973], ["S", 0.4895, 0.1816, 0.1181], ["Mo", 0.989, 0.8479, 0.0568], ["S", 0.6572, 0.5147, 0.997], ["S", 0.6561, 0.5147, 0.1178], ["Mo", 0.9893, 0.3471, 0.058], ["S", 0.6576, 0.0152, 0.9971], ["S", 0.6574, 0.0144, 0.1179], ["O", 0.4277, 0.7127, 0.479], ["O", 0.2931, 0.124, 0.502], ["O", 0.8303, 0.2307, 0.7014], ["O", 0.9245, 0.2354, 0.8224], ["O", 0.2398, 0.5029, 0.2487], ["Al", 0.7568, 0.3011, 0.5188], ["O", 0.1565, 0.2243, 0.7791], ["Al", 0.2899, 0.0027, 0.792], ["O", 0.8993, 0.9939, 0.7488], ["O", 0.6834, 0.2523, 0.8835], ["Zn", 0.9524, 0.8133, 0.3331], ["Zn", 0.9361, 0.7576, 0.6676], ["Al", 0.2868, 0.2006, 0.5622], ["O", 0.9294, 0.8806, 0.3994], ["O", 0.5343, 0.412, 0.3634], ["O", 0.5404, 0.1442, 0.6734], ["Al", 0.2416, 0.7519, 0.3739], ["O", 0.9907, 0.6831, 0.6072], ["Al", 0.1036, 0.3335, 0.8083], ["O", 0.828, 0.1927, 0.5161], ["O", 0.4607, 0.984, 0.4656], ["Zn", 0.0178, 0.1183, 0.3077], ["Zn", 0.8197, 0.5125, 0.2818], ["O", 0.6517, 0.2839, 0.4638], ["O", 0.1085, 0.078, 0.5704], ["O", 0.9092, 0.4794, 0.5285], ["O", 0.3642, 0.7837, 0.2618], ["O", 0.6644, 0.1134, 0.7766], ["Zn", 0.3176, 0.323, 0.6803], ["Al", 0.8455, 0.2663, 0.3562], ["O", 0.002, 0.5948, 0.2375], ["Al", 0.0841, 0.0682, 0.73], ["Zn", 0.1729, 0.7639, 0.2622], ["O", 0.2655, 0.6672, 0.9018], ["O", 0.1198, 0.9667, 0.7769], ["O", 0.0637, 0.3931, 0.7405], ["Al", 0.2569, 0.5081, 0.7351], ["O", 0.3595, 0.3826, 0.5461], ["O", 0.4958, 0.6182, 0.3105], ["Al", 0.6608, 0.531, 0.6698], ["Al", 0.9989, 0.0381, 0.6245], ["O", 0.9688, 0.3694, 0.4058], ["Zn", 0.256, 0.0892, 0.241], ["O", 0.2809, 0.1488, 0.7088], ["Zn", 0.8635, 0.0139, 0.4054], ["O", 0.2013, 0.6252, 0.5949], ["Zn", 0.1801, 0.7649, 0.711], ["O", 0.0534, 0.1752, 0.6697], ["O", 0.306, 0.6745, 0.7039], ["O", 0.2217, 0.8695, 0.8412], ["O", 0.0467, 0.2418, 0.2433], ["Al", 0.495, 0.5102, 0.583], ["Zn", 0.1793, 0.1564, 0.4488], ["O", 0.7997, 0.3979, 0.7879], ["Zn", 0.3423, 0.2799, 0.7976], ["O", 0.9971, 0.1165, 0.4637], ["O", 0.7376, 0.715, 0.6652], ["Al", 0.6517, 0.0949, 0.7066], ["Al", 0.0535, 0.4719, 0.5635], ["Al", 0.5572, 0.0231, 0.4062], ["Zn", 0.7311, 0.8515, 0.7177], ["Zn", 0.9888, 0.2896, 0.4703], ["O", 0.2521, 0.88, 0.6463], ["O", 0.6405, 0.6769, 0.4105], ["O", 0.2233, 0.3196, 0.326], ["Al", 0.5991, 0.7854, 0.4496], ["Al", 0.3566, 0.6365, 0.292], ["Zn", 0.6393, 0.0709, 0.8535], ["Zn", 0.6877, 0.7788, 0.5973], ["Zn", 0.6102, 0.3179, 0.8282], ["O", 0.6144, 0.2436, 0.5613], ["O", 0.3297, 0.2775, 0.2283], ["O", 0.6688, 0.6029, 0.5629], ["Zn", 0.1238, 0.9381, 0.5195], ["O", 0.661, 0.9469, 0.417], ["Zn", 0.8473, 0.0253, 0.5222], ["Al", 0.3177, 0.6114, 0.6388], ["Zn", 0.6617, 0.4204, 0.42], ["O", 0.2865, 0.392, 0.4254], ["O", 0.293, 0.1573, 0.3928], ["Al", 0.2983, 0.5514, 0.8701], ["Zn", 0.3189, 0.4988, 0.4898], ["O", 0.4703, 0.9782, 0.8985], ["O", 0.2023, 0.9084, 0.2137], ["Zn", 0.9951, 0.6179, 0.4607], ["Al", 0.3345, 0.8238, 0.8695], ["O", 0.4854, 0.6182, 0.8742], ["Zn", 0.8485, 0.6249, 0.5516], ["O", 0.6793, 0.5224, 0.7365], ["Al", 0.8416, 0.5631, 0.768], ["O", 0.1902, 0.719, 0.4393], ["O", 0.1839, 0.364, 0.8779], ["O", 0.0359, 0.9473, 0.6719], ["O", 0.8247, 0.5911, 0.4309], ["O", 0.241, 0.842, 0.5341], ["Al", 0.1755, 0.7715, 0.5945], ["Zn", 0.5628, 0.2566, 0.3191], ["Al", 0.6202, 0.6052, 0.3464], ["O", 0.4023, 0.4735, 0.7372], ["Al", 0.014, 0.3081, 0.6774], ["Zn", 0.0295, 0.815, 0.8246], ["O", 0.1382, 0.7999, 0.3356], ["O", 0.8338, 0.9651, 0.5947], ["Zn", 0.0405, 0.436, 0.259], ["O", 0.4983, 0.4191, 0.6399], ["Al", 0.8381, 0.2692, 0.7705], ["Zn", 0.9174, 0.4969, 0.6551], ["O", 0.9607, 0.7727, 0.4986], ["Zn", 0.1567, 0.4278, 0.3807], ["O", 0.1328, 0.4376, 0.5128], ["O", 0.8864, 0.383, 0.3041], ["O", 0.7263, 0.4292, 0.6428], ["O", 0.6043, 0.9191, 0.6966], ["O", 0.6407, 0.3633, 0.2569], ["Zn", 0.2287, 0.0103, 0.3446], ["Al", 0.3469, 0.0527, 0.6737], ["O", 0.3404, 0.9413, 0.7373], ["O", 0.7136, 0.9393, 0.8615], ["Al", 0.2384, 0.3448, 0.2569], ["O", 0.4186, 0.163, 0.8145], ["Zn", 0.8574, 0.032, 0.8131], ["O", 0.9795, 0.3829, 0.6216], ["O", 0.2419, 0.6071, 0.3463], ["O", 0.3747, 0.1632, 0.6114], ["O", 0.5217, 0.4394, 0.8272], ["O", 0.9745, 0.6328, 0.7162], ["Zn", 0.4534, 0.8429, 0.7459], ["Al", 0.5664, 0.2696, 0.6229], ["Al", 0.3467, 0.3294, 0.3732], ["Al", 0.5811, 0.7807, 0.8372], ["O", 0.747, 0.8326, 0.4896], ["O", 0.2293, 0.4387, 0.6643], ["O", 0.8837, 0.1314, 0.3457], ["O", 0.2453, 0.5167, 0.8048], ["O", 0.7814, 0.6453, 0.3161], ["Zn", 0.4794, 0.147, 0.501], ["Zn", 0.4404, 0.9541, 0.2946], ["Al", 0.3336, 0.8113, 0.4837], ["O", 0.4436, 0.8126, 0.82], ["O", 0.6204, 0.7273, 0.779], ["Al", 0.5593, 0.5485, 0.7729], ["O", 0.082, 0.9949, 0.2945], ["O", 0.4123, 0.9008, 0.3683], ["O", 0.3941, 0.0945, 0.296], ["O", 0.4717, 0.6496, 0.6058], ["O", 0.6557, 0.1798, 0.3659], ["Al", 0.8287, 0.7538, 0.4477], ["O", 0.8575, 0.668, 0.8191], ["H", 0.2691, 0.9125, 0.1883], ["H", 0.9917, 0.6127, 0.2013], ["H", 0.0148, 0.1968, 0.2098], ["H", 0.5675, 0.3766, 0.2417], ["H", 0.7833, 0.315, 0.8848], ["H", 0.4552, 0.0488, 0.9141], ["H", 0.1378, 0.3113, 0.9086], ["H", 0.5098, 0.5425, 0.8633]]}, "structure_after_r2scan": {"lattice_angstrom": [[11.0, 0.0, 0.0], [-5.5, 9.526, 0.0], [0.0, 0.0, 25.76]], "sites_fractional": [["Mo", 0.1376, 0.6944, 0.0568], ["S", 0.8062, 0.363, 0.9972], ["S", 0.8046, 0.3624, 0.1184], ["Mo", 0.3055, 0.03, 0.0566], ["S", 0.9714, 0.6955, 0.9963], ["S", 0.9723, 0.6963, 0.1176], ["Mo", 0.14, 0.1972, 0.0567], ["S", 0.8057, 0.8625, 0.9962], ["S", 0.8056, 0.8623, 0.1177], ["Mo", 0.3055, 0.5303, 0.0566], ["S", 0.9723, 0.1971, 0.9965], ["S", 0.9727, 0.1949, 0.1177], ["Mo", 0.4741, 0.8631, 0.0561], ["S", 0.1357, 0.5268, 0.9968], ["S", 0.1395, 0.5297, 0.1182], ["Mo", 0.4725, 0.3629, 0.0571], ["S", 0.1388, 0.0298, 0.9959], ["S", 0.1395, 0.0314, 0.1171], ["Mo", 0.6391, 0.6958, 0.057], ["S", 0.3071, 0.364, 0.9962], ["S", 0.3061, 0.3647, 0.1171], ["Mo", 0.8057, 0.0288, 0.0571], ["S", 0.4735, 0.6966, 0.996], ["S", 0.4725, 0.6965, 0.1174], ["Mo", 0.6388, 0.1957, 0.0572], ["S", 0.3037, 0.8612, 0.9965], ["S", 0.3078, 0.862, 0.1154], ["Mo", 0.8052, 0.5292, 0.0574], ["S", 0.473, 0.1964, 0.9962], ["S", 0.4715, 0.1956, 0.1179], ["Mo", 0.9725, 0.8632, 0.057], ["S", 0.6392, 0.5291, 0.9964], ["S", 0.6383, 0.5292, 0.118], ["Mo", 0.9718, 0.3626, 0.0581], ["S", 0.6414, 0.0309, 0.9963], ["S", 0.6388, 0.0287, 0.1176], ["O", 0.4319, 0.7083, 0.4787], ["O", 0.298, 0.1186, 0.5019], ["O", 0.8363, 0.2248, 0.6999], ["O", 0.9308, 0.2314, 0.823], ["O", 0.2404, 0.5005, 0.2475], ["Al", 0.7612, 0.297, 0.5184], ["O", 0.1667, 0.226, 0.7788], ["Al", 0.2953, 0.997, 0.7924], ["O", 0.9063, 0.9913, 0.7494], ["O", 0.6913, 0.2507, 0.8832], ["Zn", 0.9531, 0.8109, 0.333], ["Zn", 0.9412, 0.753, 0.6668], ["Al", 0.2928, 0.1952, 0.5623], ["O", 0.934, 0.8801, 0.3993], ["O", 0.535, 0.4093, 0.3627], ["O", 0.5459, 0.1381, 0.6739], ["Al", 0.242, 0.7489, 0.3729], ["O", 0.9962, 0.6788, 0.6066], ["Al", 0.1094, 0.3297, 0.8095], ["O", 0.8284, 0.185, 0.5138], ["O", 0.4635, 0.9789, 0.464], ["Zn", 0.0244, 0.1223, 0.3122], ["Zn", 0.8217, 0.5098, 0.2842], ["O", 0.6547, 0.289, 0.4653], ["O", 0.1147, 0.0727, 0.571], ["O", 0.9153, 0.4745, 0.5278], ["O", 0.3631, 0.7805, 0.2597], ["O", 0.6759, 0.1097, 0.7765], ["Zn", 0.3257, 0.3213, 0.682], ["Al", 0.8504, 0.2731, 0.3612], ["O", 0.0004, 0.5882, 0.2374], ["Al", 0.091, 0.0659, 0.7303], ["Zn", 0.1709, 0.7587, 0.2612], ["O", 0.2763, 0.6662, 0.9031], ["O", 0.1269, 0.968, 0.7789], ["O", 0.0641, 0.3864, 0.7411], ["Al", 0.2597, 0.5032, 0.7356], ["O", 0.3661, 0.3775, 0.5457], ["O", 0.4974, 0.6176, 0.31], ["Al", 0.6654, 0.5259, 0.67], ["Al", 0.005, 0.0334, 0.6252], ["O", 0.9741, 0.3835, 0.4106], ["Zn", 0.2501, 0.0853, 0.2414], ["O", 0.2877, 0.1453, 0.7094], ["Zn", 0.866, 0.0112, 0.4079], ["O", 0.2064, 0.621, 0.5955], ["Zn", 0.1851, 0.7601, 0.7105], ["O", 0.0594, 0.1705, 0.6704], ["O", 0.3093, 0.6702, 0.7042], ["O", 0.2253, 0.8606, 0.8403], ["O", 0.0421, 0.24, 0.2458], ["Al", 0.5006, 0.5053, 0.5832], ["Zn", 0.185, 0.1528, 0.4497], ["O", 0.8059, 0.3924, 0.7864], ["Zn", 0.348, 0.2732, 0.8001], ["O", 0.004, 0.1144, 0.4651], ["O", 0.7431, 0.71, 0.6654], ["Al", 0.6589, 0.0898, 0.7067], ["Al", 0.0598, 0.4693, 0.5635], ["Al", 0.5584, 0.0157, 0.4045], ["Zn", 0.7385, 0.8473, 0.7184], ["Zn", 0.9954, 0.2861, 0.4709], ["O", 0.2579, 0.8764, 0.646], ["O", 0.6431, 0.6697, 0.4105], ["O", 0.2268, 0.3184, 0.3249], ["Al", 0.603, 0.7798, 0.4491], ["Al", 0.3577, 0.6344, 0.2905], ["Zn", 0.6472, 0.0692, 0.8536], ["Zn", 0.6927, 0.7739, 0.5977], ["Zn", 0.6186, 0.3122, 0.826], ["O", 0.6203, 0.2347, 0.5618], ["O", 0.3224, 0.2716, 0.2246], ["O", 0.6744, 0.5989, 0.5628], ["Zn", 0.1279, 0.9323, 0.5194], ["O", 0.6611, 0.938, 0.4145], ["Zn", 0.853, 0.0209, 0.5227], ["Al", 0.3226, 0.6068, 0.6393], ["Zn", 0.6608, 0.4228, 0.4209], ["O", 0.2876, 0.3905, 0.4248], ["O", 0.2954, 0.1556, 0.3923], ["Al", 0.3045, 0.5491, 0.8701], ["Zn", 0.3253, 0.4951, 0.4904], ["O", 0.4732, 0.9795, 0.898], ["O", 0.1932, 0.9038, 0.214], ["Zn", 0.9948, 0.5947, 0.4571], ["Al", 0.3412, 0.8208, 0.8696], ["O", 0.4912, 0.6125, 0.8744], ["Zn", 0.8552, 0.6225, 0.5502], ["O", 0.6848, 0.5177, 0.7366], ["Al", 0.8478, 0.5583, 0.7676], ["O", 0.1931, 0.7129, 0.4383], ["O", 0.189, 0.3619, 0.8787], ["O", 0.0423, 0.9425, 0.6728], ["O", 0.8315, 0.589, 0.4289], ["O", 0.2462, 0.837, 0.5337], ["Al", 0.1814, 0.7677, 0.5943], ["Zn", 0.5638, 0.2519, 0.3206], ["Al", 0.6208, 0.6022, 0.3459], ["O", 0.41, 0.4772, 0.7369], ["Al", 0.0206, 0.3043, 0.6767], ["Zn", 0.0336, 0.8118, 0.8233], ["O", 0.1379, 0.7968, 0.3349], ["O", 0.8397, 0.96, 0.595], ["Zn", 0.0418, 0.4336, 0.2614], ["O", 0.5027, 0.4156, 0.6404], ["Al", 0.8516, 0.2682, 0.7689], ["Zn", 0.9218, 0.4921, 0.6544], ["O", 0.9654, 0.7688, 0.4981], ["Zn", 0.1595, 0.4306, 0.3826], ["O", 0.1394, 0.4332, 0.5136], ["O", 0.8925, 0.387, 0.3083], ["O", 0.7302, 0.4237, 0.6431], ["O", 0.6101, 0.9132, 0.697], ["O", 0.6461, 0.3566, 0.2579], ["Zn", 0.2294, 0.0075, 0.3445], ["Al", 0.3523, 0.0484, 0.6738], ["O", 0.3447, 0.9359, 0.7375], ["O", 0.7186, 0.9358, 0.863], ["Al", 0.236, 0.341, 0.2557], ["O", 0.4245, 0.1557, 0.8164], ["Zn", 0.86, 0.0279, 0.8132], ["O", 0.9843, 0.3783, 0.621], ["O", 0.2413, 0.604, 0.3445], ["O", 0.3816, 0.1593, 0.6117], ["O", 0.5269, 0.4325, 0.8263], ["O", 0.9803, 0.6291, 0.7156], ["Zn", 0.4583, 0.8374, 0.7461], ["Al", 0.5728, 0.2624, 0.623], ["Al", 0.3476, 0.3272, 0.3728], ["Al", 0.5882, 0.777, 0.8381], ["O", 0.7528, 0.8302, 0.4885], ["O", 0.2314, 0.4338, 0.6652], ["O", 0.9007, 0.1464, 0.3528], ["O", 0.2477, 0.5136, 0.8052], ["O", 0.7819, 0.6441, 0.3153], ["Zn", 0.4848, 0.1422, 0.5006], ["Zn", 0.4358, 0.951, 0.2922], ["Al", 0.3365, 0.806, 0.4828], ["O", 0.4497, 0.8068, 0.8206], ["O", 0.6313, 0.7246, 0.7805], ["Al", 0.5653, 0.545, 0.773], ["O", 0.0811, 0.9945, 0.2956], ["O", 0.4126, 0.8977, 0.3662], ["O", 0.3942, 0.094, 0.2951], ["O", 0.4765, 0.6443, 0.6061], ["O", 0.6591, 0.1783, 0.3678], ["Al", 0.8371, 0.7513, 0.4475], ["O", 0.864, 0.6607, 0.8196], ["H", 0.2589, 0.9089, 0.1878], ["H", 0.9882, 0.6058, 0.2014], ["H", 0.0052, 0.193, 0.213], ["H", 0.5743, 0.3697, 0.2413], ["H", 0.7914, 0.314, 0.8839], ["H", 0.4527, 0.0536, 0.9045], ["H", 0.1403, 0.3108, 0.9093], ["H", 0.5153, 0.5371, 0.8638]]}, "definitions": "The barrier for holes is the channel's valence edge less the insulator's, and that for electrons is the insulator's conduction edge less the channel's. By our own rule, the glass's valence edge passes over one filled level for every 20 anions, which in oxides usually puts it 0.2 to 0.7 eV under the highest, and with nitrogen can put it further. Its conduction edge passes over up to as many empty levels that are spread over fewer than ten atoms.", "run_times": ["r²SCAN and HSE06 on the channel in our DFT code, 2 runs (3 to 12 atoms): 8 to 30 s each on 16 vCPUs (AMD EPYC, Intel Xeon).", "melt, quench and vibrations of the glass with PET-MAD, 6 runs (135 atoms): 1,698 to 4,208 s each on 4 vCPUs (AMD EPYC, Intel Xeon).", "r²SCAN relaxation of the glass in our DFT code, 6 runs (135 atoms): 118 to 865 s each on 16 vCPUs (AMD EPYC, Intel Xeon).", "levels of the glass in our DFT code, once with HSE06 and twice with dielectric-dependent PBE0, 6 runs (135 atoms): 339 to 530 s each on 16 vCPUs (AMD EPYC).", "melt and quench of the film with PET-MAD, 16 runs (156 atoms): 2,722 to 3,542 s each on 4 vCPUs (AMD EPYC).", "relaxation of the sheet on the film with PET-MAD and D3, 16 runs (192 atoms): 444 to 958 s each on 4 vCPUs (AMD EPYC).", "r²SCAN+rVV10 relaxation of the stack in our DFT code, 16 runs (192 atoms): 67 to 152 s each on 16 vCPUs (AMD EPYC, Intel Xeon)."]}